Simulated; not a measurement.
{"formula": "PbZrO3", "space_group": "Pbam", "property": "a dopant's or impurity's charge states, levels and formation energy", "of": {"defect": "P on Zr's site"}, "series": ["Guests on Zr's site in PbZrO3 (Pbam)", "P on Zr's site in different crystals"], "results": {"r²SCAN": {"method": {"name": "r²SCAN supercell at one k-point, searched from several starting structures in PBEsol, corrected for its size, and set against HSE06's band edges, with the energies of the states that are stable or nearly so from a larger supercell of 160 atoms", "program": "VASP 6.6.1 for the supercells and the alignment of the band edges, and our DFT code for the host's permittivities, gap in HSE06 and competing phases, with our own scripts for the search, the relaxations and the size correction", "known_error": "As it's run here, 16 levels of single donors were 0.12 eV from measured ones on average, or 39% of their mean depth. It gave no value for 4 more, which may be the harder ones. The tests of the method as it's run here weren't blind: the calculation, and our rules for which values count, were refined after results on those cases had been seen, though nothing was fitted to them. With earlier builds and no larger supercell, a blind test missed our pass mark on 20 donors, whose depths were 0.15 eV from measured ones on average (75% of the mean depth). Formation energies were checked only for 8 interstitial 3d metals in Si, and were 0.43 eV (16%) from measured ones on average, and mostly too low.", "formation_energies": "They are VASP's, all lowered by 0.02 eV, which is our DFT code's difference from it on single points at a charge of +1, each with its own elements. That is because VASP's PAW files here are lighter."}, "values": {"host_band_gap_in_HSE06_eV": 3.85, "stable_charges": [1, -1], "transition_levels": [{"charges": "+1/-1", "above_valence_band_eV": 3.19, "below_conduction_band_eV": 0.66}], "formation_energy_with_fermi_level_at_valence_band_top_eV": {"+1": 0.04, "-1": 6.43}, "formation_energy_with_fermi_level_in_mid_gap_eV": 1.97, "growth_for_these_energies": {"favours_the_defect": "most", "chemical_potentials_from_elements_at_0_K_eV": {"P": -3.52, "Zr": -6.26}, "in_equilibrium_with": ["the phases into which the crystal would decompose, in its place", "elemental Pb", "solid PbO from the Materials Project", "solid Pb₈O₅(PO₄)₂ from the Materials Project", "solid ZrO₂ from the Materials Project"]}}, "bader_charges": {"method": "Bader's partition of r²SCAN's density in our DFT code, on VASP's structures and spins, in units of e. They are usually much smaller than formal charges.", "by_the_cell's_charge": {"+1": {"guest": 3.88, "atom_that_it_replaces": 2.67, "nearest_neighbours": [{"element": "O", "count": 4, "mean_charge": -1.55, "in_the_perfect_crystal": -1.35}]}, "−1": {"guest": 2.49, "atom_that_it_replaces": 2.67, "nearest_neighbours": [{"element": "O", "count": 3, "mean_charge": -1.53, "in_the_perfect_crystal": -1.35}]}}}, "second_code": {"method": "Our DFT code repeated the stable states in r²SCAN as single points on VASP's structures and spins, with its own PAW files and its own energies of the elements. It then searched each for a lower electronic state, with the spin free and the atoms held. The structures, the band edges, any change in a larger supercell and any hydrogen-like estimate are taken from the first calculation, so those aren't checked.", "levels_above_valence_band": {"(+1/−1)": {"VASP_eV": 3.19, "dft_eV": 3.19, "difference_as_percent_of_the_gap": 0.1}}, "formation_energy_from_the_elements_in_mid_gap": {"VASP_eV": 4.73, "dft_eV": 4.71, "difference_as_percent": -0.5}, "search_by_charge": {"+1": "It found no state more than 0.05 eV lower.", "−1": "It found no state more than 0.05 eV lower."}}}, "HSE06": {"method": {"name": "HSE06 supercell at one k-point, with the atoms relaxed from where r²SCAN left them after a search in PBEsol, and corrected for its size, with r²SCAN's changes of energy in a larger supercell of 160 atoms", "program": "Our DFT code, after the semilocal runs in VASP 6.6.1, with our own scripts for the search, the relaxations and the size correction", "known_error": "As it's run here, 19 levels of single donors were 0.10 eV from measured ones on average, or 32% of their mean depth. It gave no value for 1 more, which may be the harder ones. The tests of the method as it's run here weren't blind: the calculation, and our rules for which values count, were refined after results on those cases had been seen, though nothing was fitted to them. With an earlier build of VASP, no larger supercell and the atoms held, a blind test missed our pass mark on 20 donors, whose depths were 0.13 eV from measured ones on average (59% of the mean depth)."}, "values": {"host_band_gap_eV": 3.93, "stable_charges": [1, -1], "transition_levels": [{"charges": "+1/-1", "above_valence_band_eV": 3.29, "below_conduction_band_eV": 0.64}]}}, "DD-RSH-CAM": {"method": {"name": "DD-RSH-CAM supercell at one k-point, with the atoms relaxed from where r²SCAN left them after a search in PBEsol, and corrected for its size, with r²SCAN's changes of energy in a larger supercell of 160 atoms", "program": "Our DFT code, after the semilocal runs in VASP 6.6.1, with our own scripts for the search, the relaxations and the size correction", "known_error": "As it's run here, 20 levels of single donors were 0.15 eV from measured ones on average, or 50% of their mean depth, and mostly too deep. The tests of the method as it's run here weren't blind: the calculation, and our rules for which values count, were refined after results on those cases had been seen, though nothing was fitted to them. With an earlier build of VASP, no larger supercell and the atoms held, a blind test missed our pass mark on 17 donors, whose depths were 0.19 eV from measured ones on average (79% of the mean depth)."}, "values": {"stable_charges": null, "transition_levels": null}}}, "agreement": "The functionals r²SCAN and HSE06 agree that this defect can turn positive (a donor level) or negative (an acceptor level), and that it is stable at a charge of +1 and −1. A level counts here however deep it is, and needn't dope the crystal. The defect has no settled list of charges in DD-RSH-CAM. The one level that can be compared is (+1/−1): r²SCAN and HSE06 put it 83% and 84% of the way up their gaps, and differ by 1% of the gap. Levels that aren't settled in DD-RSH-CAM are left out of this comparison, and may differ more. These results aren't independent: the hybrids start from r²SCAN's structures and spins, or from each other's, and try no other charge, and r²SCAN takes HSE06's band edges.", "formation_energy_from_the_elements_in_mid_gap": {"about": "The guest comes from its element at 0 K, and any atom that it replaces returns to its own, so no compound limits their chemical potentials. The Fermi level is in the middle of HSE06's gap, and each method has its own lowest charge there. The elements have r²SCAN's structures and magnetic orders in each method, but for weak moments and moves worth under 0.05 eV, and any change that r²SCAN found in a larger supercell is added in each. Unless it's noted otherwise, the r²SCAN and rev-vdW-DF2 values are VASP's, shifted by our DFT code's difference from it on single points in r²SCAN. The HSE06 value comes from the same code and supercells as its levels, with no dispersion forces. The rev-vdW-DF2 value comes from single points in VASP on r²SCAN's structures and spins, at each charge within 0.5 eV of the lowest in r²SCAN. HSE06's and rev-vdW-DF2's formation energies haven't been checked against measurements. HSE06's value rests on elemental Zr, and a hybrid is poorly suited to a metal with partly filled d bands.", "r²SCAN": {"program": "VASP, shifted towards our DFT code", "charge": 1, "energy_eV": 4.71}, "HSE06": {"program": "our DFT code", "charge": 1, "energy_eV": 4.25, "by_charge_with_fermi_level_at_valence_band_top_eV": {"+1": 2.28, "−1": 8.86}}, "rev-vdW-DF2": {"program": "VASP, shifted towards our DFT code", "charge": 1, "energy_eV": 5.04}, "agreement": {"on_the_sign": "they agree", "spread_eV": 0.79, "spread_as_percent_of_the_mean_size": 17}}, "explaining_quantities": {"about": "These are for the first supercell, and the charges that came out stable, except those whose energy is only an estimate. Each functional relaxes from the last one's structure, and stops once it's predicted to gain under 8 meV more (16 in r²SCAN, after its first step), so distances may be a few hundredths of an Å off its own minimum, or still the last one's. One k-point can split bonds that should be equal, by as much as 6% for a soft centre in a narrow gap, and so a splitting of that size doesn't show a real distortion. A guest's move off its site may be false too. Orbitals are Kohn–Sham ones at the supercell's one k-point, which misses the band edges, and count from that functional's own valence-band top with no correction for the cell's charge, so they aren't transition levels. The nearest atoms needn't all be bonded.", "host_band_edges_on_r²SCAN's_structure_with_the_mean_potentials_aligned": {"r²SCAN": {"valence_band_top_eV": 0.0, "conduction_band_bottom_eV": 3.27}, "HSE06": {"valence_band_top_eV": -0.44, "conduction_band_bottom_eV": 3.41}}, "host_static_permittivity_in_r²SCAN_principal_values": [45.6, 101.4, 156.6], "r²SCAN": {"moments_and_shares": "within VASP's atomic spheres", "nearest_atoms_of_the_replaced_atom_Å": {"O": [2.05, 2.06, 2.1, 2.11, 2.16, 2.21]}, "by_charge": {"+1": {"nearest_atoms_Å": {"O": [1.54, 1.54, 1.55, 1.55, 2.96, 3.04]}, "guest_off_its_site_Å": 0.76, "largest_move_of_a_host_atom_Å": 0.8, "the_cell's_moment_μB": 0, "highest_filled_orbital": {"eV": -0.08, "percent_on_the_guest": 0}, "lowest_empty_orbital": {"eV": 3.82, "percent_on_the_guest": 0}}, "-1": {"nearest_atoms_Å": {"O": [1.6, 1.6, 1.61, 2.75, 2.81], "Pb": [2.77]}, "guest_off_its_site_Å": 0.64, "largest_move_of_a_host_atom_Å": 1.26, "the_cell's_moment_μB": 0, "highest_filled_orbital": {"eV": 0.96, "percent_on_the_guest": 28}, "lowest_empty_orbital": {"eV": 3.8, "percent_on_the_guest": 0}}}}, "HSE06": {"moments_and_shares": "Hirshfeld's and Voronoi's, in our DFT code", "nearest_atoms_of_the_replaced_atom_Å": {"O": [2.03, 2.05, 2.09, 2.11, 2.16, 2.22]}, "by_charge": {"+1": {"nearest_atoms_Å": {"O": [1.53, 1.54, 1.55, 1.56, 2.99, 3.08]}, "guest_off_its_site_Å": 0.78, "largest_move_of_a_host_atom_Å": 0.79, "the_cell's_moment_μB": 0, "highest_filled_orbital": {"eV": -0.16, "percent_on_the_guest": 0}, "lowest_empty_orbital": {"eV": 4.46, "percent_on_the_guest": 0}}, "-1": {"nearest_atoms_Å": {"O": [1.59, 1.6, 1.6, 2.78, 2.84], "Pb": [2.72]}, "guest_off_its_site_Å": 0.66, "largest_move_of_a_host_atom_Å": 1.3, "the_cell's_moment_μB": 0, "highest_filled_orbital": {"eV": 0.8, "percent_on_the_guest": 34}, "lowest_empty_orbital": {"eV": 4.47, "percent_on_the_guest": 0}}}}, "DD-RSH-CAM": {"moments_and_shares": "Hirshfeld's and Voronoi's, in our DFT code", "nearest_atoms_of_the_replaced_atom_Å": {"O": [2.01, 2.05, 2.09, 2.1, 2.13, 2.25]}, "by_charge": {"+1": {"is_settled": false, "nearest_atoms_Å": {"O": [1.52, 1.53, 1.54, 1.54, 3.04, 3.12]}, "guest_off_its_site_Å": 0.79, "largest_move_of_a_host_atom_Å": 0.79, "the_cell's_moment_μB": 0, "highest_filled_orbital": {"eV": -0.25, "percent_on_the_guest": 0}, "lowest_empty_orbital": {"eV": 4.96, "percent_on_the_guest": 0}}, "-1": {"is_settled": false, "nearest_atoms_Å": {"O": [1.56, 1.57, 1.58, 2.8, 2.82], "Pb": [2.67]}, "guest_off_its_site_Å": 0.69, "largest_move_of_a_host_atom_Å": 1.36, "the_cell's_moment_μB": 0, "highest_filled_orbital": {"eV": 0.71, "percent_on_the_guest": 33}, "lowest_empty_orbital": {"eV": 4.87, "percent_on_the_guest": 0}}}}}, "structure": {"host": {"relaxed_in": "r²SCAN", "relaxed_by": "our DFT code", "cell": {"a": 5.916, "b": 11.826, "c": 8.22}, "sites": [["Pb", "4g", 0.2027, 0.1301, 0], ["Pb", "4h", 0.1936, 0.1242, 0.5], ["Zr", "8i", 0.2397, 0.3762, 0.2504], ["O", "4e", 0, 0, 0.2963], ["O", "4f", 0, 0.5, 0.2687], ["O", "4g", 0.1987, 0.9032, 0], ["O", "4h", 0.2235, 0.8446, 0.5], ["O", "8i", 0.0328, 0.2382, 0.2205]], "starting_structure": "a measured one from the Crystallography Open Database"}, "defect_in_r²SCAN": {"supercell_vectors_Å": [[-5.916, 0.0, 8.22], [5.916, 0.0, 8.22], [0.0, 11.826, 0.0]], "the_16_nearest_atoms_from_the_guest_by_charge_Å": {"+1": [["O", -0.56, -1.41, 0.27], ["O", 1.23, 0.6, 0.7], ["O", -1.14, 1.0, 0.31], ["O", 0.38, 0.02, -1.51], ["O", 2.21, -1.95, 0.17], ["O", 0.46, -1.04, 2.81], ["Pb", 0.53, 2.78, -1.6], ["Pb", -2.93, -0.65, -1.55], ["Pb", 0.18, -3.12, -1.42], ["Pb", 2.64, -0.7, 2.2], ["Pb", 3.13, -0.6, -1.54], ["Zr", 0.31, -0.45, -3.67], ["Zr", -2.66, 2.54, 0.47], ["Pb", -2.84, -0.5, 2.35], ["Pb", 0.6, 2.64, 2.6], ["O", 2.93, 2.29, -1.52]], "-1": [["O", -0.88, -1.33, -0.04], ["O", 0.41, 0.23, -1.53], ["O", -1.05, 1.19, 0.29], ["O", 1.89, 1.92, 0.56], ["Pb", 2.22, -0.15, 1.65], ["O", 0.2, -0.63, 2.73], ["O", 2.24, -1.69, -0.2], ["Pb", -2.77, -0.15, -1.68], ["Pb", 0.33, -2.92, -1.63], ["Pb", 0.9, 2.96, -1.36], ["Pb", -2.66, -0.1, 2.41], ["Zr", 0.44, -0.04, -3.72], ["Pb", 3.33, -0.26, -1.7], ["Zr", -2.42, 2.89, 0.38], ["O", -0.83, -1.62, -3.46], ["Pb", 0.28, -3.04, 2.47]]}}}, "notes": {"on all the methods": ["The perfect crystal gains by a distortion that a defect or a carrier set off in another calculation, so it is probably unstable at 0 K. These numbers count from the undistorted form, and a state whose cell has taken up that distortion comes out too low.", "Charges from +1 to −1 were calculated, in a supercell of 80 atoms whose images lie 10.1 Å apart. There, at one mean-value k-point, away from Γ, VASP relaxed 48 defect structures with PBEsol, and then, with r²SCAN, the best at each charge that the defect held. A relaxation stops, often at its first step in the second functional, once it is predicted to gain under 4 meV more in the first or 8 meV in the second (16 after its first step), and that gain is counted. One that runs out of steps may have up to 50 meV left. The size correction (after Kumagai and Oba) uses a static permittivity of 46 to 157 by axis. Of the structures in PBEsol, 24 began from random distortions, at charges of +1 and −1. Where PBEsol left other forms near the best there, the lowest few were relaxed in r²SCAN too. Last, two in PBEsol began from the best structure of a nearby charge. That stage found no clearly lower state that is counted.", "Every value leaves out spin–orbit coupling, which in r²SCAN narrows the host's gap by 0.29 eV (9%).", "The host was relaxed with its symmetry kept. On a coarser k-mesh that both codes took, VASP's gap with the supercell's PAW files differs from our DFT code's in HSE06 by +0.016 eV (+0.4%), and in DD-RSH-CAM by +0.048 eV (+1.1%). The conduction-band bottom is set by our DFT code's gap, so depths below it from VASP's cells would change by as much against VASP's own.", "DD-RSH-CAM's share of exact exchange comes from the electronic permittivity in r²SCAN, and wasn't made self-consistent. Fitted to the screening in the random-phase approximation on r²SCAN's bands, its inverse range is 1.36 Å⁻¹.", "The search can still miss a lower structure. In 91 settled defects of a random sample, twelve further random starting structures at each charge that they held lowered the least energy at some Fermi level by over 0.1 eV in 11, in r²SCAN's first supercell. The median of those falls was 0.4 eV (17% of the gap), and the largest 1.9 eV. Counting unstable charges too, 27 of 424 states fell by over 0.1 eV. This record's values include no such further random structures.", "To scale any error here, 0.1 eV is 2.6% of this crystal's gap in HSE06. The tests and other runs of ours that the methods' notes cite mostly used earlier builds of the programs."], "on r²SCAN": ["Aligned by the mean electrostatic potential, HSE06's valence-band top lies 0.45 eV below r²SCAN's, and its conduction-band bottom 0.14 eV above r²SCAN's, whose gap is 3.27 eV with the supercell's settings. Unless it is said below, a deep level stays put while those edges move, so its depth changes by that edge's shift.", "With r²SCAN, VASP also relaxed the states that are stable or nearly so in a larger supercell, of 160 atoms whose images lie 14.4 Å apart, and corrected them likewise. That changed their energies by +0.05 eV at +1, +0.11 eV at 0 and −0.09 eV at −1. The results include those changes, while the structures are the first cell's. Any other charge takes the change of the nearest one that was repeated. Counting from the valence-band top, the first cell alone gave (+1/−1) at 3.26 eV.", "The level (+1/−1) takes more than one electron at once (negative U), and there the charge 0 lies 0.53 eV higher with its electron self-trapped (and its self-interaction taken out).", "At a charge of +1, it has 4 O at 1.54 Å, where Zr had 6 O at 2.04 to 2.21 Å (of which 2 O are now 2.96 to 3.04 Å away), and lies 0.8 Å off the site, and 2 O atoms have moved 0.7 to 0.8 Å towards the defect's site. At a charge of −1, it has 3 O at 1.60 Å, where Zr had 6 O at 2.04 to 2.21 Å (of which 3 O are now 2.75 to 2.82 Å away), and lies 0.6 Å off the site, and one Pb atom has moved 1.3 Å towards the defect's site.", "These energies put the crystal 34 meV per atom above its competing phases of other formulas, so it is taken as level with them, which narrows the chemical potentials' range or fixes them.", "These further numbers aren't settled. The distortion that traps the electron costs 1.14 eV, so that its light would peak at 2.59 eV.", "With the Fermi level at the valence-band top, the formation energy is 3.77 eV at a charge of 0. By these runs that charge is never stable.", "O₂ is taken as no richer than at 1000 K and 1 bar, and all else is at 0 K.", "In such a compound of Pb, HSE06's gap may be too wide as well as too narrow, and the levels' depths err with it. The edges' error also passes into the formation energies of charged states, and of those with a shallow or localised carrier.", "The chemical potentials rest on energies at 0 K in r²SCAN, by our DFT code, of the elements, the host and any competing phases, each relaxed within its symmetry and searched for lower magnetic states in small cells. Those phases were picked from lists of known and predicted crystals by earlier calculations and learned potentials' estimates, so one may have been missed. Unmeasured cells that seem to be only the host with a little of the guest weren't counted.", "Only the nearest neighbours are listed, so longer bonds may be left out."], "on HSE06": ["Our DFT code then relaxed the perfect cell and four of the defect's structures in HSE06, on the same lattice. The perfect cell's atoms moved by up to 0.05 Å, which gained 0.08 eV, and the defect's structures were given the same moves beforehand. The valence-band top and the gap of 3.92 eV are HSE06's by our DFT code for the crystal's own cell, whose atoms were relaxed likewise, but on a k-mesh and with its symmetry kept. That widened the gap by 0.07 eV.", "At each structure's end our DFT code searched for a lower electronic state, with the net spin free. The atoms were held in that search, so it can miss a state that is lower only once they have moved. For the states that count it found none more than 0.03 eV lower.", "With r²SCAN, VASP also relaxed the states that are stable or nearly so in a larger supercell, of 160 atoms whose images lie 14.4 Å apart, and corrected them likewise. That changed their energies by +0.05 eV at +1, +0.11 eV at 0 and −0.09 eV at −1. HSE06 wasn't run in that cell, and its energies at those charges are given the same changes. Any other charge takes the change of the nearest one that was repeated.", "As the Fermi level rises through the gap, the defect's charge goes from +1 to −1. (+1/−1) lies 3.29 eV above the valence-band top and 0.64 eV below the conduction-band bottom. It takes more than one electron at once (negative U), and there the charge 0 lies 0.64 eV higher by a hydrogen-like estimate.", "Counting from the valence-band top, the study from r²SCAN's energies, in HSE06's gap of 3.85 eV on r²SCAN's structure, has (+1/−1) at 3.19 eV.", "At a charge of +1, it has 4 O at 1.55 Å, where Zr had 6 O at 2.03 to 2.23 Å (of which 2 O are now 2.99 to 3.08 Å away), and lies 0.8 Å off the site, and 2 O atoms have moved 0.7 to 0.8 Å towards the defect's site. At a charge of −1, it has 3 O at 1.60 Å, where Zr had 6 O at 2.03 to 2.23 Å (of which 3 O are now 2.78 to 2.84 Å away), and lies 0.7 Å off the site, and one Pb atom has moved 1.3 Å towards the defect's site.", "The defect's own relaxation in HSE06 gained 0.07 eV at +1, 0.07 eV at 0 and 0.06 eV at −1.", "In such a compound of Pb, HSE06's gap may be too wide as well as too narrow, and the levels' depths err with it.", "Only the nearest neighbours are listed, so longer bonds may be left out."], "on DD-RSH-CAM": ["Our DFT code then relaxed the perfect cell and four of the defect's structures in DD-RSH-CAM, on the same lattice. The perfect cell's atoms moved by up to 0.17 Å, which gained 0.35 eV, and the defect's structures were given the same moves beforehand. The valence-band top and the gap of 4.42 eV are DD-RSH-CAM's by our DFT code for the crystal's own cell, whose atoms were relaxed likewise, but on a k-mesh and with its symmetry kept. That widened the gap by 0.08 eV. DD-RSH-CAM's share of exact exchange falls from 100% at short range to 18% at long range, which is the inverse of the crystal's electronic permittivity, and is half way between at 0.4 Å. Where a band edge is made of d levels whose shell isn't full, DD-RSH-CAM's gap can be far too wide: by 1 to 3 eV in the monoxides from MnO to NiO (Liu et al., 2020, J. Phys.: Condens. Matter 32, 015502). In our tests it is 0.7 eV too wide in TiO₂, whose shell is empty, and in LiCoO₂, whose cobalt has no moment, it is 6.5 eV where HSE06 gives 4.2.", "At each structure's end our DFT code searched for a lower electronic state, with the net spin free. The atoms were held in that search, so it can miss a state that is lower only once they have moved. For the states that count it found none more than 0.03 eV lower.", "With r²SCAN, VASP also relaxed the states that are stable or nearly so in a larger supercell, of 160 atoms whose images lie 14.4 Å apart, and corrected them likewise. That changed their energies by +0.05 eV at +1, +0.11 eV at 0 and −0.09 eV at −1. DD-RSH-CAM wasn't run in that cell, and its energies at those charges are given the same changes. Any other charge takes the change of the nearest one that was repeated.", "Its levels in DD-RSH-CAM aren't settled, since the perfect crystal itself gains 0.33 eV in that hybrid, on r²SCAN's lattice, by the distortion that the defect sets off.", "Counting from the valence-band top, the study from r²SCAN's energies, in HSE06's gap of 3.9 eV, has (+1/−1) at 3.19 eV. That puts (+1/−1) 0.66 eV below HSE06's conduction-band bottom.", "These further numbers aren't settled. By DD-RSH-CAM's own states, at +1, 0 and −1, (+1/−1) lies 0.79 eV below the conduction-band bottom, and the metastable (+1/0) lies 0.15 eV below the conduction-band bottom."]}, "run_times": ["HSE06 single point, with a search for lower states, in our DFT code (80 atoms): 17 s on one H100.", "HSE06 relaxation, with a search for lower states, in our DFT code (80 atoms): 17 s on one H200.", "HSE06 band edges of the host in our DFT code (40 atoms): 43 s on 16 vCPUs (AMD EPYC).", "HSE06 relaxation of the host's own cell in our DFT code (40 atoms): 519 s on 8 vCPUs (Intel Xeon).", "HSE06 band edges of the host in our DFT code (40 atoms): 272 s on 8 vCPUs (Intel Xeon).", "HSE06 relaxation, with a search for lower states, in our DFT code, 4 runs (80 atoms): 648 to 1,788 s each on 8 vCPUs (AMD EPYC).", "DD-RSH-CAM single point, with a search for lower states, in our DFT code (80 atoms): 790 s on 8 vCPUs (AMD EPYC).", "DD-RSH-CAM relaxation, with a search for lower states, in our DFT code, 6 runs (80 atoms): 965 to 6,974 s each on 8 vCPUs (AMD EPYC, Intel Xeon).", "DD-RSH-CAM band edges of the host in our DFT code (40 atoms): 105 s on 16 vCPUs (AMD EPYC).", "DD-RSH-CAM relaxation of the host's own cell in our DFT code (40 atoms): 431 s on 8 vCPUs (AMD EPYC).", "DD-RSH-CAM band edges of the host in our DFT code (40 atoms): 444 s on 8 vCPUs (Intel Xeon).", "HSE06 single point of a reference in our DFT code, 2 runs (2 to 4 atoms): 20 to 41 s each on 8 vCPUs (AMD EPYC).", "r²SCAN single point, with a search for lower states, in our DFT code, 3 runs (80 atoms): 80 to 330 s each on 8 vCPUs (AMD EPYC, Intel Xeon).", "r²SCAN single point of a reference in our DFT code, 2 runs (2 to 4 atoms): 3 to 8 s each on 8 vCPUs (AMD EPYC)."]}